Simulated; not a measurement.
{"series": "Loss of an alkene from OiPr in Ti(OiPr)3Z, in the gas", "what_changes": "the ligand Z, which stays", "about": "These values are gathered from the members' own records, and the series may have further members that aren't given here. A pair of members is compared in the methods that have both. The methods disagree on it if two put it in opposite orders, each by more than any stated margin, and it's otherwise too close to tell if one is within that margin. Signs are counted likewise. A percentage is null where the mean size is within the margin. Agreement between methods doesn't show that they're right.", "quantities": [{"quantity": "the reaction's enthalpy at 298 K, in kJ/mol", "methods_and_checks": ["Single points, in Gaussian bases, on PBE0-D3(BJ) structures, with shared vibrational and spin–orbit terms. CCSD(T) is in a triple-zeta basis, with MP2's correction to quadruple zeta. A member may never have been made. The check that follows covers only the members that are marked as within it. On 16 measured enthalpies of reductive elimination (of H2, CH4, SiH4 or a halogen, mostly from groups 13 and 14), ωB97M-V is off by a mean of 11 kJ/mol (3.7%), and passes the marks that were set beforehand."], "members": [{"member": "TiCp(OiPr)3 (Z = Cp)", "ωB97M-V": 72.4, "PBE0-D3(BJ)": 81.9, "r²SCAN-D4": 76.5, "ωB97M(2)": 77.3}, {"member": "Ti(MeCp)(OiPr)3 (Z = MeCp, methylcyclopentadienyl)", "ωB97M-V": 73.6, "PBE0-D3(BJ)": 82.5, "r²SCAN-D4": 77.4, "ωB97M(2)": 78.1}, {"member": "Ti(C5Me5)(OiPr)3 (Z = C5Me5, pentamethylcyclopentadienyl)", "ωB97M-V": 74.9, "PBE0-D3(BJ)": 83.8, "r²SCAN-D4": 78.3, "ωB97M(2)": 78.7}, {"member": "Ti(OiPr)4 (Z = OiPr, isopropoxo)", "ωB97M-V": 71.6, "PBE0-D3(BJ)": 81.7, "r²SCAN-D4": 77.0, "ωB97M(2)": 76.2}], "agreement": {"margin": 4.0, "all methods": {"on_each_member's_sign": {"agree": 4, "disagree": 0}, "on_each_pair's_order": {"agree": 0, "disagree": 0, "too_close_to_tell": 6}}, "PBE0-D3(BJ) against ωB97M-V": {"on_each_member's_sign": {"agree": 4, "disagree": 0}, "on_each_pair's_order": {"agree": 0, "disagree": 0, "too_close_to_tell": 6}, "mean_difference": 9.35, "mean_absolute_difference_as_percent_of_the_mean_size": 12.8, "mean_absolute_difference_in_changes_between_members_as_percent_of_their_mean_size": null}, "r²SCAN-D4 against ωB97M-V": {"on_each_member's_sign": {"agree": 4, "disagree": 0}, "on_each_pair's_order": {"agree": 0, "disagree": 0, "too_close_to_tell": 6}, "mean_difference": 4.18, "mean_absolute_difference_as_percent_of_the_mean_size": 5.7, "mean_absolute_difference_in_changes_between_members_as_percent_of_their_mean_size": null}, "ωB97M(2) against ωB97M-V": {"on_each_member's_sign": {"agree": 4, "disagree": 0}, "on_each_pair's_order": {"agree": 0, "disagree": 0, "too_close_to_tell": 6}, "mean_difference": 4.45, "mean_absolute_difference_as_percent_of_the_mean_size": 6.1, "mean_absolute_difference_in_changes_between_members_as_percent_of_their_mean_size": null}}}, {"quantity": "the saddle point's enthalpy over the separate reactants at 298 K, in kJ/mol", "methods_and_checks": ["Single points, in Gaussian bases, on PBE0-D3(BJ) structures, with shared vibrational and spin–orbit terms. CCSD(T) is in a triple-zeta basis, with MP2's correction to quadruple zeta. A member may never have been made. The check that follows covers only the members that are marked as within it. A check on 9 measured activation energies (of β-hydride elimination from alkyls of B, Al and Ga, and of the decay of SiH4, Si2H6 and GeH4) missed its marks, as only 5 gave a saddle in PBE0. With ωB97M-V added for such saddles, 9 of the same cases give one, and ωB97M-V is off by a mean of 10 kJ/mol (6.3%), and most on Si2H6, whose saddle lies under its products. Its changes between like molecules are 83% off, and too few are clear for a verdict."], "members": [{"member": "TiCp(OiPr)3 (Z = Cp)", "ωB97M-V": 245.1, "PBE0-D3(BJ)": 240.4, "r²SCAN-D4": 224.5, "ωB97M(2)": 240.9}, {"member": "Ti(MeCp)(OiPr)3 (Z = MeCp, methylcyclopentadienyl)", "ωB97M-V": 248.9, "PBE0-D3(BJ)": 243.6, "r²SCAN-D4": 227.7, "ωB97M(2)": 244.6}, {"member": "Ti(C5Me5)(OiPr)3 (Z = C5Me5, pentamethylcyclopentadienyl)", "ωB97M-V": 250.6, "PBE0-D3(BJ)": 245.4, "r²SCAN-D4": 226.8, "ωB97M(2)": 247.3}, {"member": "Ti(OiPr)4 (Z = OiPr, isopropoxo)", "ωB97M-V": 246.1, "PBE0-D3(BJ)": 245.6, "r²SCAN-D4": 228.0, "ωB97M(2)": 242.8}], "agreement": {"margin": 4.0, "all methods": {"on_each_member's_sign": {"agree": 4, "disagree": 0}, "on_each_pair's_order": {"agree": 0, "disagree": 0, "too_close_to_tell": 6}}, "PBE0-D3(BJ) against ωB97M-V": {"on_each_member's_sign": {"agree": 4, "disagree": 0}, "on_each_pair's_order": {"agree": 1, "disagree": 0, "too_close_to_tell": 5}, "mean_difference": -3.92, "mean_absolute_difference_as_percent_of_the_mean_size": 1.6, "mean_absolute_difference_in_changes_between_members_as_percent_of_their_mean_size": null}, "r²SCAN-D4 against ωB97M-V": {"on_each_member's_sign": {"agree": 4, "disagree": 0}, "on_each_pair's_order": {"agree": 0, "disagree": 0, "too_close_to_tell": 6}, "mean_difference": -20.9, "mean_absolute_difference_as_percent_of_the_mean_size": 8.4, "mean_absolute_difference_in_changes_between_members_as_percent_of_their_mean_size": null}, "ωB97M(2) against ωB97M-V": {"on_each_member's_sign": {"agree": 4, "disagree": 0}, "on_each_pair's_order": {"agree": 2, "disagree": 0, "too_close_to_tell": 4}, "mean_difference": -3.77, "mean_absolute_difference_as_percent_of_the_mean_size": 1.5, "mean_absolute_difference_in_changes_between_members_as_percent_of_their_mean_size": null}}}]}